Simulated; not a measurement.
{"formula": "TaBO4", "space_group": "I4_1/amd", "property": "lattice thermal conductivity", "of": {"temperature_K": 600}, "method": {"name": "the phonons' Boltzmann equation with three-phonon, four-phonon and isotope scattering, and wave-like tunnelling between branches, on forces from r²SCAN", "program": "The DFT code, phono3py 4.13 and FourPhonon 1.3, with our own scripts for the force constants", "known_error": "In our test of r²SCAN near 300 K on 44 crystals that are bonded in three dimensions, it lay typically 13% above single crystals' measured values and 50% above polycrystals', and one in ten was off by a factor of 2."}, "notes": ["The crystal is taken as perfectly ordered, and any mixing of its elements on one kind of site, as in a solid solution, would usually lower the conductivity, and greatly if their masses differ widely.", "The conductivity is a mean over directions, for the perfect lattice as it is at 0 K, whether or not that survives to this temperature.", "The force constants were fitted to the forces in 76 randomly displaced supercells, with Born charges found by perturbation theory with r²SCAN.", "The strongest bonds set the cubic forces' share, which says little of a loosely held atom.", "The carriers' medians are weighted by the heat that each mode carries, and that of the free path needn't be the product of the other two. These medians follow whichever modes still carry the heat, so more scattering can raise them.", "Branches are counted from the lowest at each wavevector.", "The phonons' mesh has 686 wavevectors, and a listed mode's share of the heat is that of all its equivalent wavevectors together. The modes nearest Γ also stand for the longer waves that the mesh misses, so their shares, and those of the lowest frequencies, depend on the mesh.", "Tunnelling between branches is in the conductivity, and is left out of the shares of the heat and of the medians.", "The grains' walls are taken to scatter every phonon. The values by axis within one grain have the bulk crystal's tunnelling.", "Wavevectors q are in the reciprocal axes of the conventional cell.", "The values leave out spin–orbit coupling.", "The remaining notes are on the crystal's structure and ground state.", "In a wide-gap oxide of Ti, V, Nb, Ta, Mo or W, the gap in r²SCAN is typically 0 to 15% below the measured edge of absorption, by our tests."], "values": {"conductivity_W_per_m_K": 19, "conductivity_by_axis_W_per_m_K": {"a": 18, "b": 18, "c": 21}, "isotopically_pure_conductivity_W_per_m_K": 19, "conductivity_in_100_nm_grains_W_per_m_K": 11, "conductivity_by_axis_within_one_100_nm_grain_W_per_m_K": {"a": 11, "b": 11, "c": 11}, "frequency_below_which_heat_is_carried_in_100_nm_grains_cm-1": {"50%": 116, "90%": 383}, "percent_of_heat_by_the_lowest_three_branches_in_100_nm_grains": 67, "lattice_thermal_diffusivity_mm2_per_s": 4.7, "isochoric_heat_capacity_MJ_per_m3_K": 3.98, "heat_carriers": {"median_free_path_nm": 65, "median_speed_km_per_s": 4.1, "median_lifetime_ps": 16, "percent_of_heat_capacity_that_carries_half_the_heat": 0.75}, "frequency_below_which_heat_is_carried_cm-1": {"50%": 96, "90%": 279}, "percent_of_heat_by_frequency_cm-1": {"0 to 50": 17, "50 to 100": 39, "100 to 150": 23, "150 to 200": 5, "200 to 250": 5, "250 to 300": 3, "300 to 350": 2, "350 to 400": 1, "400 to 450": 1, "over 450": 4}, "percent_of_heat_by_branch": {"1": 35, "2": 21, "3": 24, "4": 2, "5": 2, "6": 2, "7 to 36": 14}, "modes_that_carry_the_most_heat": [{"branch": 1, "at": "q = (1/7, 0, 0)", "equivalent_wavevectors": 4, "frequency_cm-1": 25, "speed_km_per_s": 3.2, "lifetime_ps": 260, "percent_of_heat": 5.9}, {"branch": 3, "at": "q = (1/7, 0, 1/7)", "equivalent_wavevectors": 8, "frequency_cm-1": 97, "speed_km_per_s": 7.8, "lifetime_ps": 20, "percent_of_heat": 4.9}, {"branch": 3, "at": "q = (0, 0, 1/7)", "equivalent_wavevectors": 2, "frequency_cm-1": 78, "speed_km_per_s": 8.6, "lifetime_ps": 41, "percent_of_heat": 3.9}, {"branch": 3, "at": "q = (1/7, 1/7, 1/7)", "equivalent_wavevectors": 8, "frequency_cm-1": 107, "speed_km_per_s": 7.1, "lifetime_ps": 18, "percent_of_heat": 3.4}, {"branch": 1, "at": "q = (1/7, 0, 1/7)", "equivalent_wavevectors": 8, "frequency_cm-1": 47, "speed_km_per_s": 4.1, "lifetime_ps": 49, "percent_of_heat": 3.4}, {"branch": 3, "at": "q = (1/7, 0, 0)", "equivalent_wavevectors": 4, "frequency_cm-1": 65, "speed_km_per_s": 8.2, "lifetime_ps": 18, "percent_of_heat": 2.6}, {"branch": 3, "at": "q = (1/7, 1/7, 0)", "equivalent_wavevectors": 4, "frequency_cm-1": 76, "speed_km_per_s": 6.7, "lifetime_ps": 29, "percent_of_heat": 2.5}, {"branch": 2, "at": "q = (1/7, 0, 0)", "equivalent_wavevectors": 4, "frequency_cm-1": 35, "speed_km_per_s": 4.5, "lifetime_ps": 52, "percent_of_heat": 2.3}], "heat_capacity_weighted_anharmonic_linewidth_percent_of_frequency": 1.6, "cubic_forces_at_classical_thermal_displacements_percent_of_harmonic": 14, "four_phonon_percent_of_heat_carrying_phonons_scattering": 5, "tunnelling_percent_of_conductivity": 4}, "structure": {"origin_choice": 2, "cell": {"a": 6.223, "c": 5.481}, "sites": [["Ta", "4a", 0, 0.75, 0.125], ["B", "4b", 0, 0.25, 0.375], ["O", "16h", 0, 0.0715, 0.1997]], "relaxed_in": "r²SCAN", "starting_structure": "a measured one from the Crystallography Open Database"}, "ground_state": {"method": "r²SCAN", "program": "dft", "energy_above_hull_meV_per_atom": 0, "magnetic_order": "none"}, "notes_on_the_results": {"notes": ["The conductivity would be 5% higher without four-phonon scattering, and 1% higher in the relaxation-time approximation.", "Our own correction for the longest sound waves, which phono3py's mesh samples poorly, gives 14% of the conductivity.", "Tunnelling isn't calculated again for the mean values without four-phonon scattering, with one isotope of each element and in grains, but is held at 0.67 W/(m K).", "By the fitted force constants, the lowest optical mode at Γ is 164 cm⁻¹, moving the atoms mostly perpendicular to c, with 100% of its kinetic energy on O; and the lowest mode of the waves that double the cell, at the zone-boundary point q = (0, 0, 1), is 100 cm⁻¹, moving the atoms mostly perpendicular to c, with 87% of its kinetic energy on Ta and 11% on O.", "A separate calculation of its harmonic spectrum, by frozen waves, found no imaginary mode at its own wavevectors."]}, "run_times": {"this_property": ["Drawing of randomly displaced supercells: 1 s on 4 vCPUs (Intel Xeon).", "r²SCAN single point, 66 runs: from 6 s (36 atoms, 9 k-points) to 51 s (60 atoms, 12 k-points) on 4 vCPUs, summing to 18 min.", "r²SCAN single point, 14 runs (60 atoms): from 5 s to 14 s (both of those: 9 k-points) on 16 vCPUs, summing to 2.0 min.", "r²SCAN DFPT permittivity and Born charges with their ground state (12 atoms, 5×5×5 k-mesh, further k-points of its own for the field's response): 6 s on 4 vCPUs (AMD EPYC 9R45).", "phono3py and FourPhonon, phonon Boltzmann transport with three-phonon scattering and randomly sampled four-phonon processes, after a fit of force constants to given forces (12 atoms, 686 three-phonon q-points): 2.8 min on 16 vCPUs (AMD EPYC).", "Together these used 2.4 vCPU-hours."]}}